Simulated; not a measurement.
{"formula": "YGeS", "space_group": "P4/nmm", "property": "band gap", "method": {"name": "HSE06, without phonons or spin–orbit coupling", "program": "dft", "known_error": "In our tests HSE06 closed several narrow gaps, of up to 0.3 eV, and an optical one of 0.75 eV. A zero can also be false where the real crystal has a lower symmetry."}, "notes": ["The calculation keeps the crystal's symmetry, so it could miss a gap that needs orbitals or charges to order, or atoms to pair."], "values": {"band_gap_eV": 0.0}, "structure": {"origin_choice": 2, "cell": {"a": 3.769, "c": 8.843}, "sites": [["Y", "2c", 0.25, 0.25, 0.2961], ["Ge", "2a", 0.75, 0.25, 0], ["S", "2c", 0.25, 0.25, 0.6224]], "relaxed_in": "r²SCAN", "starting_structure": "a calculated one from the Alexandria database"}, "ground_state": {"method": "r²SCAN", "program": "dft", "energy_above_hull_meV_per_atom": 66, "band_gap_eV": 0.0, "magnetic_order": "none"}, "run_times": {"this_property": ["HSE06 single point with band energies (6 atoms, 147 k-points, bands at 8 k-points): 14 s on 16 vCPUs (AMD EPYC)."]}}